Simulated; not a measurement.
{"subject": "A substitution in water: the Si–O bond of C=C(C)C(=O)OC[Si:1](C)(C)[O:2]CC, attacked in water by OH⁻, with 3 further water molecules", "context": "The etchant is met in TMAH, KOH and ammonia baths. Clusters and etchants are crossed systematically, so this needn't be a workable etch, and one step's rate isn't a film's etch rate.", "cluster_smiles": "C=C(C)C(=O)OC[Si:1](C)(C)[O:2]CC", "etchant_smiles": "[OH-:3]", "numbered_atoms": "1 is the centre, 2 leaves it, and 3 or an atom like it attacks. Protons on N, O, S and halogens are free to move, so the names are of the starting forms.", "total_charge": -1, "method": {"search": "A learned potential (OrbMol-v2), with a correction for the solvent that we fitted to DFT, searched at random for the complexes, intermediates and saddles, with protons passing directly or by way of the other molecules. It kept only paths on which the named etchant breaks the named bond, though a water may bind the centre too, and which leave the cluster's other bonds whole. So an attack by another of the molecules, on another bond or on a capping group may be faster. Most of that search ran on a quicker network that we taught to copy the potential, which then refined the lowest. All structures are closed shells, so no path by way of radicals, or of the solid's own electrons and holes, was searched.", "structures_and_vibrations": "B3LYP-D4 in PySCF, in a C-PCM continuum of water with SMD's radii (but at least 2 Å for metals), then converged the lowest candidates, followed each saddle downhill to both its ends by relaxations in short steps, and gave the vibrations, by differences of its forces. Its basis is def2-SVP on H to F, and def2-TZVP on heavier atoms without the main groups' f functions, with diffuse functions on N, chalcogens and halogens. Every structure, vibration and energy here is from DFT or beyond. ", "energies": "Final energies are single points by PySCF, in the def2-TZVPD basis with density fitting, in SMD's continuum of water at 25 °C, with SMD18's radii for Br and I and at least 2 Å for each metal. Elements past Kr have def2's scalar-relativistic core potentials, and there is no other relativity, no spin–orbit coupling and no counterpoise correction. The second continuum is C-PCM, with 1.2 times the van der Waals radii (1.32 Å for H, and at least 2.4 Å for metals) and no surface tensions. The values in a vacuum are on the same structures. There most ions with two or more negative charges don't bind their last electrons, which only the basis holds in. CCSD(T) is a composite estimate of its basis limit in a vacuum, with ωB97M-V's solvation energy added: Hartree–Fock in quadruple zeta, MP2's correlation extrapolated from triple and quadruple zeta (both by PySCF), and Psi4's DLPNO-CCSD(T) less its local MP2 in triple zeta, with its normal cut-offs, but for a tight one on pairs and looser ones on triples. The bases are jun-cc-pV(n+d)Z for H, B to F and Al to Cl, cc-pwCVnZ for the d block, and aug-cc-pwCVnZ less its highest diffuse shell for the heavier p block, with core potentials from Cu on. The d block's outer cores and the heavier p block's d shells are correlated, and other cores are frozen. On 14 small reactions of ours, the local approximation was 0.014 eV (0.6% of their mean size) from canonical CCSD(T) on average, and at most 0.04 eV (3%), and bound every complex a little too weakly.", "charges_and_bond_orders": "Charges, Wiberg's bond orders (both in intrinsic atomic orbitals) and frontier levels are ωB97M-V's in SMD. Atoms are numbered by their lines in that point's own structure, and angles are in degrees.", "free_energies": "A free energy adds to each method's energy the zero-point and thermal terms of a rigid rotor and harmonic oscillator, with Grimme's free-rotor entropy for soft modes, at 1 mol/L. Each state is the lowest arrangement that was found for it, with no symmetry number or entropy of conformers, so values are for one bond. Changes of conformer and of hydrogen bonds, the moves of protons away from an intermediate's centre or within the reactants' and products' complexes, and a metal's uptake of water are all taken to be fast.", "barriers_and_rates": "The barrier is the largest rise in free energy along the path, from the separate reactants, their complex, or any intermediate that is reached before that rise's top. B3LYP-D4, with estimated thermal terms, judges which minima off the path are so reached. But where such a minimum seemed deep enough to raise the barrier, and its way in lay within about 30 kJ/mol of that top, ωB97M-V at 25 °C settles it for all methods. Every method's barrier is along the path that is lowest by ωB97M-V, which needn't be its own lowest. Rates are Eyring's, with no tunnelling or recrossing. The continuum is that of pure water at 25 °C at every temperature, which is a rough stand-in for a hot or concentrated bath, and its own entropy is counted in the energy. Bringing molecules together costs a gas's entropy here, so a barrier from the separate reactants probably grows too fast with temperature, by roughly 15 kJ/mol in 100 K, and these rates give no reliable activation energy."}, "known_errors": "These calculations missed their check against measurements, in every method. On 31 measured rates of molecules in water, ωB97M-V's barriers are 13 kJ/mol (17%) off on average, which is over a hundredfold in rate. It orders 49 of 53 clearly different pairs of molecules' rates rightly, but its differences are about as far off as the measured ones are large. Against 19 etch rates of Si, Ge and their compounds, each taken as one site's barrier, it's 27 kJ/mol (30%) off, and orders only 16 of 21 clear pairs rightly, so it doesn't predict selectivities. Its 22 activation energies are 30 kJ/mol (51%) too low on average. No molecule tested an oxidation, fluoride's attack on Si, or any bond of Si or Ge but Si–O, and nothing tested HfO₂, ZrO₂, a low-k film or any III–V compound but AlN. For Si–O bonds, ωB97M-V's barriers are 13 kJ/mol (19%) too high on average for four methylsiloxanes with H₃O⁺ and OH⁻, but 30 (30%) too low against six etch rates of silica. Water's own path also runs in such a bath, so a barrier above water's doesn't mean that this etchant slows the step. In our own tests, three new searches in place of the one, with an earlier and less thorough way of following them up, moved 102 barriers by 4 kJ/mol (6%) on average, 13 of them by over 10, and by at most 26. Converging and vibrating the structures again in a triple-zeta basis on every atom moved 21 smaller cases' barriers by 1.2 kJ/mol (1.4%) on average, and by at most 4. The forces leave out the grid's response. Adding it, on a finer grid, moved 34 structures' free energies by 0.3 kJ/mol on average (0.4% of a typical barrier), and by at most 3.", "separate_reactants": {"about": "The zero of every level is the cluster alone at 1 mol/L, and the etchant together with its waters at 1 mol/L, each in the continuum.", "cluster": {"centre": "Si8", "centre's_charge": 1.57, "centre's_neighbours": [{"atoms": "Si8–O11", "group": "O(C), which leaves", "length_ang": 1.664, "bond_order": 0.74, "charge": -0.75, "hydrogen_bonds_accepted": 0}, {"atoms": "Si8–C7", "group": "CH₂(O)", "length_ang": 1.9, "bond_order": 0.76, "charge": -0.47, "angle_from_the_leaving_atom": 108}, {"atoms": "Si8–C9", "group": "CH₃", "length_ang": 1.861, "bond_order": 0.83, "charge": -0.92, "angle_from_the_leaving_atom": 112}, {"atoms": "Si8–C10", "group": "CH₃", "length_ang": 1.856, "bond_order": 0.86, "charge": -0.9, "angle_from_the_leaving_atom": 106}], "highest_filled_eV": -9.72, "lowest_empty_eV": 0.772}, "etchant_with_its_waters": {"molecules": "OH⁻ + 3 H₂O", "highest_filled_eV": -9.85}}, "mechanism": "associative: the centre takes a new group, and the bond breaks afterwards", "lowest_path_found": [{"point": "the reactants' complex", "molecules": "SiC₉H₁₈O₃ + OH⁻ + 3 H₂O", "free_energy_at_25_C_kJ_per_mol": {"ωB97M-V": 29.3, "PBE0-D3(BJ)": 32.4, "r²SCAN-D4": 28.8, "LC-ωPBE-D3(BJ)": 35.1, "ωB97M-V in C-PCM": 35.7}, "energy_without_thermal_terms_by_ωB97M-V_kJ_per_mol": -40.5, "centre": "Si8", "centre's_charge": 1.56, "centre's_neighbours": [{"atoms": "Si8–O11", "group": "O(C), which leaves", "length_ang": 1.678, "bond_order": 0.71, "charge": -0.71, "hydrogen_bonds_accepted": 2}, {"atoms": "Si8–C7", "group": "CH₂(O)", "length_ang": 1.885, "bond_order": 0.79, "charge": -0.46, "angle_from_the_leaving_atom": 103}, {"atoms": "Si8–C9", "group": "CH₃", "length_ang": 1.858, "bond_order": 0.85, "charge": -0.91, "angle_from_the_leaving_atom": 110}, {"atoms": "Si8–C10", "group": "CH₃", "length_ang": 1.859, "bond_order": 0.84, "charge": -0.91, "angle_from_the_leaving_atom": 111}], "imaginary_modes_counted_as_real_per_cm": ["18i"]}, {"point": "saddle 1", "what": "Between the two ends of its descents, Si8–O17 forms and H38 moves from O17 to O15.", "unstable_mode_per_cm": "812i", "that_mode_mostly_changes": ["O15–H38", "O17–H38"], "free_energy_at_25_C_kJ_per_mol": {"ωB97M-V": 53.8, "PBE0-D3(BJ)": 64.5, "r²SCAN-D4": 53.5, "LC-ωPBE-D3(BJ)": 64.2, "ωB97M-V in C-PCM": 59.1}, "energy_without_thermal_terms_by_ωB97M-V_kJ_per_mol": -13.4, "centre": "Si8", "centre's_charge": 1.5, "centre's_neighbours": [{"atoms": "Si8–O11", "group": "O(C), which leaves", "length_ang": 1.739, "bond_order": 0.6, "charge": -0.73, "hydrogen_bonds_accepted": 1}, {"atoms": "Si8–C7", "group": "CH₂(O)", "length_ang": 1.919, "bond_order": 0.77, "charge": -0.45, "angle_from_the_leaving_atom": 100}, {"atoms": "Si8–C9", "group": "CH₃", "length_ang": 1.874, "bond_order": 0.85, "charge": -0.88, "angle_from_the_leaving_atom": 97}, {"atoms": "Si8–C10", "group": "CH₃", "length_ang": 1.882, "bond_order": 0.83, "charge": -0.88, "angle_from_the_leaving_atom": 102}, {"atoms": "Si8–O17", "group": "OH₂", "length_ang": 2.328, "bond_order": 0.2, "charge": -0.87, "hydrogen_bonds_accepted": 0, "angle_from_the_leaving_atom": 175}], "other_changing_bonds": [{"atoms": "O15–H38", "length_ang": 1.225, "bond_order": 0.43}, {"atoms": "O17–H38", "length_ang": 1.202, "bond_order": 0.44}]}, {"point": "intermediate 1", "what": "an adduct", "molecules": "SiC₉H₁₉O₄⁻ + 3 H₂O", "free_energy_at_25_C_kJ_per_mol": {"ωB97M-V": 42.8, "PBE0-D3(BJ)": 56.4, "r²SCAN-D4": 46.9, "LC-ωPBE-D3(BJ)": 55.6, "ωB97M-V in C-PCM": 44.5}, "energy_without_thermal_terms_by_ωB97M-V_kJ_per_mol": -38.2, "centre": "Si8", "centre's_charge": 1.5, "centre's_neighbours": [{"atoms": "Si8–O11", "group": "O(C), which leaves", "length_ang": 1.831, "bond_order": 0.5, "charge": -0.74, "hydrogen_bonds_accepted": 1}, {"atoms": "Si8–C7", "group": "CH₂(O)", "length_ang": 1.935, "bond_order": 0.74, "charge": -0.45, "angle_from_the_leaving_atom": 95}, {"atoms": "Si8–C9", "group": "CH₃", "length_ang": 1.892, "bond_order": 0.81, "charge": -0.88, "angle_from_the_leaving_atom": 89}, {"atoms": "Si8–C10", "group": "CH₃", "length_ang": 1.897, "bond_order": 0.81, "charge": -0.88, "angle_from_the_leaving_atom": 96}, {"atoms": "Si8–O17", "group": "OH", "length_ang": 1.918, "bond_order": 0.42, "charge": -0.91, "hydrogen_bonds_accepted": 1, "angle_from_the_leaving_atom": 175}]}, {"point": "saddle 2", "what": "Between the two ends of its descents, Si8–O11 breaks.", "unstable_mode_per_cm": "70i", "that_mode_mostly_changes": ["Si8–O11"], "free_energy_at_25_C_kJ_per_mol": {"ωB97M-V": 55.5, "PBE0-D3(BJ)": 65.1, "r²SCAN-D4": 54.7, "LC-ωPBE-D3(BJ)": 66.7, "ωB97M-V in C-PCM": 58.4}, "energy_without_thermal_terms_by_ωB97M-V_kJ_per_mol": -15.2, "centre": "Si8", "centre's_charge": 1.52, "centre's_neighbours": [{"atoms": "Si8–O11", "group": "O(C), which leaves", "length_ang": 2.506, "bond_order": 0.15, "charge": -0.72, "hydrogen_bonds_accepted": 2}, {"atoms": "Si8–C7", "group": "CH₂(O)", "length_ang": 1.913, "bond_order": 0.77, "charge": -0.44, "angle_from_the_leaving_atom": 75}, {"atoms": "Si8–C9", "group": "CH₃", "length_ang": 1.874, "bond_order": 0.84, "charge": -0.89, "angle_from_the_leaving_atom": 85}, {"atoms": "Si8–C10", "group": "CH₃", "length_ang": 1.868, "bond_order": 0.85, "charge": -0.88, "angle_from_the_leaving_atom": 82}, {"atoms": "Si8–O17", "group": "OH", "length_ang": 1.726, "bond_order": 0.65, "charge": -0.94, "hydrogen_bonds_accepted": 0, "angle_from_the_leaving_atom": 175}]}, {"point": "the products' complex", "molecules": "SiC₇H₁₃O₃⁻ + C₂H₆O + 3 H₂O", "free_energy_at_25_C_kJ_per_mol": {"ωB97M-V": -2.7, "PBE0-D3(BJ)": -4.2, "r²SCAN-D4": -8.1, "LC-ωPBE-D3(BJ)": 3.0, "ωB97M-V in C-PCM": -5.1}, "energy_without_thermal_terms_by_ωB97M-V_kJ_per_mol": -74.8, "centre": "Si8", "centre's_charge": 1.55, "centre's_neighbours": [{"atoms": "Si8–O11", "group": "OH(C), which leaves", "length_ang": 3.78, "bond_order": 0, "charge": -0.66, "hydrogen_bonds_accepted": 1}, {"atoms": "Si8–C7", "group": "CH₂(O)", "length_ang": 1.913, "bond_order": 0.73, "charge": -0.47}, {"atoms": "Si8–C9", "group": "CH₃", "length_ang": 1.874, "bond_order": 0.8, "charge": -0.91}, {"atoms": "Si8–C10", "group": "CH₃", "length_ang": 1.875, "bond_order": 0.8, "charge": -0.92}, {"atoms": "Si8–O14", "group": "O", "length_ang": 1.62, "bond_order": 0.91, "charge": -1.01, "hydrogen_bonds_accepted": 3}]}], "barrier": {"at_25_C_kJ_per_mol": {"ωB97M-V": 55.5, "PBE0-D3(BJ)": 65.1, "r²SCAN-D4": 54.7, "LC-ωPBE-D3(BJ)": 66.7, "ωB97M-V in C-PCM": 59.1}, "range_over_the_methods_kJ_per_mol": 12.0, "that_range_as_percent_of_ωB97M-V's_barrier": 22, "by_ωB97M-V_it_runs": "from the separate reactants to saddle 2", "its_parts_by_ωB97M-V_kJ_per_mol": {"energy_in_a_vacuum": -64.3, "the_continuum": 49.0, "zero_point_energy": 11.8, "thermal_enthalpy": -2.7, "minus_T_times_entropy": 61.7}, "the_same_rise_by_the_structures'_B3LYP-D4_kJ_per_mol": 72.5}, "rates": [{"celsius": 25, "barrier_by_ωB97M-V_kJ_per_mol": 55.5, "log10_of_the_rate_per_second_with_1_mol_per_L_of_etchant": {"ωB97M-V": 3.1, "PBE0-D3(BJ)": 1.4, "r²SCAN-D4": 3.2, "LC-ωPBE-D3(BJ)": 1.1, "ωB97M-V in C-PCM": 2.4}, "log10_of_the_dilute_rate_constant_from_the_separate_reactants_by_ωB97M-V_L_per_mol_s": 3.1}, {"celsius": 80, "barrier_by_ωB97M-V_kJ_per_mol": 66.7, "log10_of_the_rate_per_second_with_1_mol_per_L_of_etchant": {"ωB97M-V": 3.0, "PBE0-D3(BJ)": 1.6, "r²SCAN-D4": 3.1, "LC-ωPBE-D3(BJ)": 1.3, "ωB97M-V in C-PCM": 2.4}}], "net_reaction": {"about": "That bond's reaction with the neutral reagent, between separate molecules in the continuum with no explicit water, each at 1 mol/L but for water, which is pure. Against eight measured equilibria, ωB97M-V's net reactions are 28 kJ/mol (109%) too favourable for the four in which HF replaces a borate's OH, and 6 (47%) off on average for the rest.", "smiles": "C=C(C)C(=O)OC[Si](C)(C)OCC + O >> C=C(C)C(=O)OC[Si](C)(C)O + CCO", "free_energy_at_25_C_kJ_per_mol": {"ωB97M-V": -10.7, "PBE0-D3(BJ)": -10.9, "r²SCAN-D4": -11.4, "LC-ωPBE-D3(BJ)": -10.0, "CCSD(T)": -9.6, "ωB97M-V in C-PCM": -12.3}, "energy_without_thermal_terms_by_ωB97M-V_kJ_per_mol": 1.1}, "starts_in_the_search": 8571, "series": ["C=C(C)C(=O)OC[Si:1](C)(C)[O:2]CC with each etchant"], "structures_ang": {"the separate cluster": ["C -2.822 1.627 2.125", "C -1.505 1.673 1.869", "C -0.457 1.870 2.931", "C -1.062 1.504 0.450", "O -1.809 1.321 -0.501", "O 0.264 1.576 0.332", "C 0.891 1.291 -0.946", "Si 1.550 -0.491 -0.941", "C 2.206 -0.870 -2.641", "C 2.817 -0.674 0.404", "O 0.296 -1.504 -0.526", "C -0.817 -1.817 -1.373", "C -1.989 -2.277 -0.529", "H -3.198 1.737 3.145", "H -3.552 1.479 1.325", "H 0.143 2.773 2.735", "H -0.926 1.968 3.920", "H 0.246 1.021 2.957", "H 0.182 1.484 -1.764", "H 1.723 2.006 -1.035", "H 3.015 -0.168 -2.905", "H 2.615 -1.893 -2.683", "H 1.416 -0.782 -3.403", "H 3.205 -1.704 0.442", "H 3.665 0.007 0.224", "H 2.385 -0.431 1.388", "H -1.099 -0.932 -1.969", "H -0.515 -2.608 -2.082", "H -2.842 -2.538 -1.175", "H -2.309 -1.482 0.163", "H -1.719 -3.167 0.063"], "the reactants' complex": ["C 3.907 2.804 0.489", "C 3.143 1.724 0.716", "C 3.673 0.317 0.755", "C 1.680 1.938 0.933", "O 1.120 3.028 0.943", "O 1.029 0.791 1.116", "C -0.408 0.813 1.295", "Si -1.048 -0.954 1.138", "C -0.079 -2.115 2.218", "C -2.864 -0.949 1.536", "O -0.788 -1.322 -0.478", "C -0.581 -2.637 -1.024", "C -1.833 -3.493 -0.971", "O 0.861 0.433 -2.106", "O -0.934 3.998 -0.886", "O -2.619 0.153 -2.147", "O -1.023 2.166 -2.750", "H 3.479 3.809 0.466", "H 4.982 2.702 0.319", "H 3.193 -0.308 -0.015", "H 4.759 0.312 0.585", "H 3.466 -0.160 1.726", "H -0.640 1.241 2.285", "H -0.862 1.467 0.536", "H 0.991 -2.107 1.958", "H -0.179 -1.809 3.273", "H -0.451 -3.148 2.128", "H -3.024 -0.629 2.579", "H -3.413 -0.260 0.875", "H -3.293 -1.956 1.417", "H 0.249 -3.124 -0.485", "H -0.258 -2.489 -2.066", "H -2.669 -3.001 -1.492", "H -1.641 -4.461 -1.462", "H -2.140 -3.696 0.067", "H 0.368 -0.158 -1.506", "H -0.288 3.643 -0.251", "H -0.964 3.312 -1.633", "H -2.025 -0.391 -1.594", "H -2.044 0.935 -2.422", "H 0.173 1.113 -2.392", "H -1.007 2.465 -3.670"], "saddle 1": ["C 2.641 -3.112 -0.213", "C 2.033 -2.238 -1.031", "C 1.690 -2.540 -2.464", "C 1.674 -0.896 -0.480", "O 1.984 -0.502 0.643", "O 0.981 -0.164 -1.334", "C 0.494 1.140 -0.917", "Si -1.026 1.110 0.255", "C -0.762 1.425 2.083", "C -2.647 1.682 -0.509", "O -1.280 -0.607 0.363", "C -1.739 -1.418 -0.714", "C -3.050 -2.104 -0.365", "O -0.055 -2.162 2.184", "O 1.554 4.015 1.176", "O 3.076 1.895 1.774", "O -0.486 3.364 0.033", "H 2.919 -4.109 -0.565", "H 2.871 -2.854 0.823", "H 2.162 -1.814 -3.146", "H 2.029 -3.549 -2.737", "H 0.603 -2.477 -2.634", "H 0.227 1.637 -1.858", "H 1.324 1.695 -0.464", "H 0.296 1.640 2.296", "H -1.060 0.553 2.686", "H -1.348 2.295 2.418", "H -3.071 2.517 0.072", "H -2.497 2.045 -1.538", "H -3.397 0.877 -0.537", "H -1.859 -0.812 -1.630", "H -0.969 -2.175 -0.938", "H -3.372 -2.759 -1.191", "H -2.934 -2.724 0.539", "H -3.846 -1.366 -0.177", "H 0.876 -1.931 2.044", "H 2.020 4.628 0.592", "H 0.521 3.699 0.597", "H 2.647 1.129 1.349", "H 2.505 2.681 1.528", "H -0.528 -1.575 1.536", "H -1.203 3.862 0.450"], "intermediate 1": ["C 2.531 -3.211 -0.214", "C 1.848 -2.405 -1.044", "C 1.295 -2.854 -2.369", "C 1.626 -0.987 -0.622", "O 2.140 -0.478 0.375", "O 0.823 -0.334 -1.438", "C 0.445 1.037 -1.136", "Si -0.963 1.354 0.153", "C -0.556 1.711 1.966", "C -2.722 1.594 -0.514", "O -1.167 -0.414 0.584", "C -1.719 -1.398 -0.266", "C -2.977 -2.020 0.330", "O 0.240 -1.686 2.421", "O 3.206 1.963 1.321", "O 1.704 4.140 0.492", "O -0.610 3.199 -0.232", "H 2.715 -4.256 -0.475", "H 2.915 -2.848 0.742", "H 1.692 -2.239 -3.193", "H 1.555 -3.904 -2.558", "H 0.198 -2.753 -2.395", "H 0.133 1.440 -2.110", "H 1.347 1.582 -0.827", "H 0.424 1.279 2.227", "H -1.298 1.233 2.626", "H -0.524 2.784 2.200", "H -3.234 2.335 0.124", "H -2.701 2.022 -1.531", "H -3.344 0.689 -0.540", "H -1.948 -0.974 -1.261", "H -0.974 -2.196 -0.439", "H -3.371 -2.811 -0.329", "H -2.757 -2.472 1.312", "H -3.767 -1.265 0.473", "H -0.299 -1.173 1.746", "H 2.653 2.727 1.031", "H 2.757 1.174 0.958", "H 1.524 4.736 1.234", "H 0.794 3.787 0.209", "H 1.152 -1.543 2.123", "H -0.787 3.434 -1.154"], "saddle 2": ["C 4.063 -0.337 2.302", "C 2.879 -0.505 2.915", "C 2.735 -1.014 4.322", "C 1.602 -0.212 2.198", "O 0.504 -0.484 2.681", "O 1.752 0.364 1.017", "C 0.590 0.529 0.150", "Si 0.137 -1.076 -0.788", "C 0.760 -1.176 -2.552", "C -1.468 -1.924 -0.348", "O -1.420 0.671 -1.685", "C -0.924 1.746 -2.436", "C -1.269 3.116 -1.851", "O -2.223 0.316 2.640", "O -3.081 1.193 0.179", "O -2.811 -0.793 -3.282", "O 1.183 -2.214 -0.021", "H 4.996 -0.566 2.825", "H 4.133 0.022 1.274", "H 3.722 -1.190 4.773", "H 2.183 -0.294 4.949", "H 2.165 -1.958 4.344", "H 0.898 1.313 -0.550", "H -0.251 0.908 0.741", "H 0.624 -2.210 -2.913", "H 0.270 -0.495 -3.256", "H 1.845 -0.971 -2.567", "H -2.368 -1.368 -0.632", "H -1.496 -2.911 -0.840", "H -1.496 -2.101 0.740", "H -1.307 1.704 -3.480", "H 0.182 1.679 -2.533", "H -2.359 3.273 -1.817", "H -0.879 3.216 -0.825", "H -0.828 3.922 -2.463", "H -2.495 0.613 1.737", "H -3.872 0.688 -0.057", "H -2.405 1.001 -0.584", "H -2.249 -0.220 -2.641", "H -2.872 -0.271 -4.094", "H 2.130 -2.043 -0.125", "H -1.284 0.060 2.553"], "the products' complex": ["C -0.668 0.196 -3.684", "C 0.358 -0.226 -2.927", "C 1.769 0.272 -3.083", "C 0.068 -1.235 -1.862", "O -0.974 -1.880 -1.785", "O 1.071 -1.359 -1.003", "C 0.963 -2.240 0.152", "Si 0.734 -1.244 1.770", "C 2.241 -0.145 1.953", "C 0.722 -2.539 3.126", "O -0.954 1.936 0.618", "C 0.194 2.287 -0.152", "C -0.177 3.288 -1.231", "O -0.642 -0.390 1.728", "O -2.663 -1.524 0.474", "O -1.818 0.243 4.000", "O -3.206 1.007 -0.677", "H -0.514 0.943 -4.467", "H -1.680 -0.186 -3.533", "H 2.465 -0.562 -3.266", "H 1.835 0.977 -3.924", "H 2.115 0.783 -2.171", "H 1.913 -2.795 0.179", "H 0.149 -2.960 -0.012", "H 2.320 0.567 1.117", "H 3.167 -0.744 1.982", "H 2.185 0.438 2.888", "H 1.647 -3.140 3.120", "H -0.133 -3.227 3.011", "H 0.638 -2.060 4.116", "H 0.972 2.714 0.509", "H 0.623 1.381 -0.609", "H -0.607 4.203 -0.790", "H -0.913 2.860 -1.931", "H 0.718 3.574 -1.807", "H -0.784 1.047 1.071", "H -1.916 -1.107 1.007", "H -2.195 -1.845 -0.319", "H -1.358 0.008 3.135", "H -2.104 1.161 3.883", "H -2.404 1.431 -0.286", "H -3.155 0.093 -0.320"]}, "run_times": ["search by a learned potential (OrbMol-v2) plus a model of solvation (42 atoms): 1,350 s on 32 vCPUs (AMD EPYC).", "convergence of saddles, with the descents to their ends, by B3LYP-D4 in C-PCM water, in PySCF, 2 runs (42 atoms): 1,236 to 1,816 s each on 16 vCPUs (AMD EPYC).", "relaxation of the lowest candidates by B3LYP-D4 in C-PCM water, in PySCF, 3 runs (42 atoms): 1,121 to 1,203 s each on 16 vCPUs (AMD EPYC).", "vibrations by B3LYP-D4 in C-PCM water, in PySCF, 10 runs (42 atoms): 826 to 1,212 s each on 32 vCPUs (AMD EPYC, Intel Xeon).", "search by a learned potential (OrbMol-v2) plus a model of solvation, 3 runs (11 to 31 atoms): 109 to 754 s each on 16 vCPUs (AMD EPYC).", "relaxation of the lowest candidates by B3LYP-D4 in C-PCM water, in PySCF, 2 runs (25 to 31 atoms): 295 to 409 s each on 8 vCPUs (AMD EPYC, Intel Xeon).", "vibrations by B3LYP-D4 in C-PCM water, in PySCF, 2 runs (25 to 31 atoms): 526 to 1,185 s each on 16 vCPUs (AMD EPYC).", "relaxation of the lowest candidates by B3LYP-D4 in C-PCM water, in PySCF, 3 runs (3 to 11 atoms): 17 to 108 s each on 4 vCPUs (AMD EPYC).", "vibrations by B3LYP-D4 in C-PCM water, in PySCF, 3 runs (3 to 11 atoms): 7 to 101 s each on 4 vCPUs (AMD EPYC).", "search by a learned potential (OrbMol-v2) plus a model of solvation, 2 runs (3 to 9 atoms): 10 to 18 s each on 4 vCPUs (AMD EPYC).", "def2-TZVPD single points in PySCF, in four functionals in SMD water, and in ωB97M-V also in C-PCM and a vacuum, 5 runs (42 atoms): 735 to 1,219 s each on 16 vCPUs (AMD EPYC, Intel Xeon).", "def2-TZVPD single points in PySCF, in four functionals in SMD water, and in ωB97M-V also in C-PCM and a vacuum (31 atoms): 667 s on 8 vCPUs (AMD EPYC).", "def2-TZVPD single points in PySCF, in four functionals in SMD water, and in ωB97M-V also in C-PCM and a vacuum, 4 runs (3 to 25 atoms): 18 to 744 s each on 4 vCPUs (AMD EPYC, Intel Xeon)."]}